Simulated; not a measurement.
{"formula": "YGa2Sn", "space_group": "P4/mmm", "property": "Mössbauer parameters", "of": {"nucleus": "119Sn"}, "method": {"name": "r²SCAN", "program": "dft", "known_error": "In our tests its isomer shifts missed 27 measured ones by 0.12 mm/s on average, and its splittings were typically a quarter off, and too large for tin(II)."}, "notes": ["The parameters are for atoms at rest. Velocities are for the γ ray of 23.87 keV. The splitting has the sign of eQVzz, for the excited level's tabulated quadrupole moment Q of −132 mb (Stone, IAEA, INDC(NDS)-0833, 2021).", "The isomer shift is against CaSnO₃ or SnO₂, from the density at the nucleus by a straight line that is fitted to the measured shifts of 27 sites. How well it ranks similar crystals hasn't been tested.", "Spin–orbit coupling is left out, which can move the gradients at and beside Sn. In our tests it moved some heavy elements' by next to nothing, and Bi's in Bi₂Se₃ by over half.", "The remaining notes are on the crystal's structure and ground state.", "r²SCAN puts grey tin, the reference for Sn, about 0.1 eV per atom too far below white tin, the metal (against the real difference in Mehl et al., arXiv:2010.07168). So a metal's formation energy can be about 0.1 eV too high for each Sn atom, as our fit to measured intermetallics also finds, with a wide scatter. That changes its energy above the hull only where elemental Sn is a competing phase."], "values": {"sites": {"Sn": {"isomer_shift_mm_per_s": 2.16, "quadrupole_splitting_mm_per_s": -1.33, "Vzz_1e21_V_per_m2": 16.1, "asymmetry": 0, "Vzz_axis": "along c"}}}, "structure": {"cell": {"a": 4.487, "c": 4.254}, "sites": [["Y", "1a", 0, 0, 0], ["Ga", "2e", 0, 0.5, 0.5], ["Sn", "1c", 0.5, 0.5, 0]], "relaxed_in": "r²SCAN", "starting_structure": "a calculated one from the Alexandria database"}, "ground_state": {"method": "r²SCAN", "program": "dft", "energy_above_hull_meV_per_atom": 97, "magnetic_order": "none"}, "notes_on_the_results": {"notes": ["By Löwdin's projections, Sn's valence shell holds 1.30 s and 2.52 p electrons, of which the p orbital along the axis of Vzz holds 0.72 electrons, and the two across it 0.90 each on average. These counts move charge from anions to cations, so they compare only between sites with like neighbours, and to about 0.03 electron. In our tests an imbalance of under 0.2 electron followed the gradient poorly. In a few test crystals an s electron was worth about +3.6 mm/s of shift, and a p electron −0.4."]}, "run_times": {"this_property": ["r²SCAN single point with electric field gradients (4 atoms, 11,700 k-points): 15 s on 16 vCPUs (AMD EPYC).", "r²SCAN single point with electric field gradients (4 atoms, 4,394 k-points): 19 s on 4 vCPUs (AMD EPYC).", "r²SCAN single point (4 atoms, 2,420 k-points): 21 s on 4 vCPUs (AMD EPYC).", "Together these used 6.7 vCPU-minutes."]}}